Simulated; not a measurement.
{"formula": "SiC", "space_group": "P6_3mc", "property": "a dopant's or impurity's charge states, levels and formation energy", "of": {"defect": "Re on C's site", "site": ["C", "2a", 0, 0, 0.1874]}, "series": ["Guests on C's site in SiC (P6_3mc)", "Re on C's site in different crystals"], "results": {"r²SCAN": {"method": {"name": "r²SCAN supercell at one k-point, searched from several starting structures in PBEsol, corrected for its size, and set against HSE06's band edges, with the energies of the states that are stable or nearly so from a larger supercell of 184 atoms", "program": "VASP 6.6.1 for the supercells and the alignment of the band edges, and our DFT code for the host's permittivities, gap in HSE06 and competing phases, with our own scripts for the search, the relaxations and the size correction", "known_error": "As it's run here, against 33 measured levels of 4d and 5d metals on a site (21 in Si or Ge), this method was 0.18 eV off on average, or 14% of the gap (35% at worst), and mostly too high, where guessing mid-gap is 26% off. Any that it didn't find in the gap (5) count as at its edge. That passed our mark. The tests of the method as it's run here weren't blind: the calculation, and our rules for which values count, were refined after results on those cases had been seen, though nothing was fitted to them. Formation energies were checked only for 8 interstitial 3d metals in Si, and were 0.43 eV (16%) from measured ones on average, and mostly too low.", "formation_energies": "They are VASP's, all lowered by 0.09 eV, which is our DFT code's difference from it on single points at a charge of +1, each with its own elements. That is because VASP's PAW files here are lighter."}, "values": {"host_band_gap_in_HSE06_eV": 3.14, "stable_charges": [3, 2, 1, 0, -1], "further_charges_may_be_stable": true, "transition_levels": [{"charges": "+3/+2", "above_valence_band_eV": 0.67, "below_conduction_band_eV": 2.47}, {"charges": "+2/+1", "above_valence_band_eV": 0.9, "below_conduction_band_eV": 2.24}, {"charges": "+1/0", "above_valence_band_eV": 1.93, "below_conduction_band_eV": 1.21}, {"charges": "0/-1", "above_valence_band_eV": 2.54, "below_conduction_band_eV": 0.6}], "formation_energy_with_fermi_level_at_valence_band_top_eV": {"+3": 4.93, "+2": 5.6, "+1": 6.5, "0": 8.43, "-1": 10.96}, "formation_energy_with_fermi_level_in_mid_gap_eV": 8.07, "growth_for_these_energies": {"favours_the_defect": "most", "chemical_potentials_from_elements_at_0_K_eV": {"Re": -0.12, "C": 0.0}, "in_equilibrium_with": ["solid Re₂C from the Materials Project", "solid Re₄Si₇ from the Materials Project"]}, "unpaired_electrons": {"+3": 0, "+2": 1, "+1": 2, "0": 1, "-1": 0}, "capture_of_a_carrier": {"charge_before": 0, "captures": "hole", "zero_phonon_line_eV": 1.93, "relaxation_energy_eV": 0.38, "mean_phonon_energy_meV": 70, "huang_rhys_factor": 5.4, "classical_barrier_to_nonradiative_capture_eV": 1.6, "emission_peak_if_radiative_eV": 1.55, "emission_width_at_300_K_eV": 0.41}}, "bader_charges": {"method": "Bader's partition of r²SCAN's density in our DFT code, on VASP's structures and spins, in units of e. They are usually much smaller than formal charges.", "by_the_cell's_charge": {"+3": {"guest": -0.54, "atom_that_it_replaces": -2.89, "nearest_neighbours": [{"element": "Si", "count": 4, "mean_charge": 2.59, "in_the_perfect_crystal": 2.89}, {"element": "C", "count": 3, "mean_charge": -2.71, "in_the_perfect_crystal": -2.89}]}, "+2": {"guest": -1.05, "atom_that_it_replaces": -2.89, "nearest_neighbours": [{"element": "Si", "count": 4, "mean_charge": 2.56, "in_the_perfect_crystal": 2.89}, {"element": "C", "count": 3, "mean_charge": -2.72, "in_the_perfect_crystal": -2.89}]}, "+1": {"guest": -1.33, "atom_that_it_replaces": -2.89, "nearest_neighbours": [{"element": "Si", "count": 4, "mean_charge": 2.53, "in_the_perfect_crystal": 2.89}, {"element": "C", "count": 3, "mean_charge": -2.76, "in_the_perfect_crystal": -2.89}]}, "0": {"guest": -1.61, "atom_that_it_replaces": -2.89, "nearest_neighbours": [{"element": "Si", "count": 4, "mean_charge": 2.48, "in_the_perfect_crystal": 2.89}, {"element": "C", "count": 3, "mean_charge": -2.78, "in_the_perfect_crystal": -2.89}]}, "−1": {"guest": -1.85, "atom_that_it_replaces": -2.89, "nearest_neighbours": [{"element": "Si", "count": 4, "mean_charge": 2.43, "in_the_perfect_crystal": 2.89}, {"element": "C", "count": 3, "mean_charge": -2.8, "in_the_perfect_crystal": -2.89}]}}}, "second_code": {"method": "Our DFT code repeated the stable states in r²SCAN as single points on VASP's structures and spins, with its own PAW files and its own energies of the elements. It then searched each for a lower electronic state, with the spin free and the atoms held. The structures, the band edges, any change in a larger supercell and any hydrogen-like estimate are taken from the first calculation, so those aren't checked.", "levels_above_valence_band": {"(+3/+2)": {"VASP_eV": 0.67, "dft_eV": 0.67, "difference_as_percent_of_the_gap": 0.1}, "(+2/+1)": {"VASP_eV": 0.9, "dft_eV": 0.9, "difference_as_percent_of_the_gap": 0.0}, "(+1/0)": {"VASP_eV": 1.93, "dft_eV": 1.92, "difference_as_percent_of_the_gap": -0.4}, "(0/−1)": {"VASP_eV": 2.54, "dft_eV": 2.52, "difference_as_percent_of_the_gap": -0.4}}, "formation_energy_from_the_elements_in_mid_gap": {"VASP_eV": 8.04, "dft_eV": 7.94, "difference_as_percent": -1.1}, "search_by_charge": {"+3": "It found no state more than 0.05 eV lower.", "+2": "It found no state more than 0.05 eV lower.", "+1": "It found no state more than 0.05 eV lower.", "0": "It found no state more than 0.05 eV lower.", "−1": "It found no state more than 0.05 eV lower."}}, "g0w0": {"method": "Our DFT code ran G₀W₀ from r²SCAN, without spin–orbit coupling, on the host's own cell, with a k-mesh of 6×6×2, and on the defect's closed shells, with the supercell's 96 sites and one k-point. A closed shell's quasiparticle gives the level with the atoms held, and our own code corrects that for the cell's size, taking its charge as a point. VASP's energy of the relaxation that follows is added where an electron leaves, and subtracted where one arrives. A level that takes several electrons at once is the mean of its steps. These levels weren't converged in the cell's size or checked against measurements, and a d or f level can depend strongly on the functional from which G₀W₀ starts.", "host's_gap_eV": 3.47, "levels": {"(+3/+2)": {"r²SCAN's_level_as_percent_of_HSE06's_gap": 21, "G₀W₀'s_level_above_its_valence_band_eV": 0.67, "as_percent_of_its_gap": 19, "steps": [{"from_charge": 3, "to_charge": 2, "G₀W₀'s_level_with_the_atoms_held_eV": 1.28, "r²SCAN's_relaxation_energy_eV": 0.68, "change_in_a_larger_supercell_eV": 0.08}]}, "(0/−1)": {"r²SCAN's_level_as_percent_of_HSE06's_gap": 81, "G₀W₀'s_level_above_its_valence_band_eV": 2.59, "as_percent_of_its_gap": 75, "steps": [{"from_charge": -1, "to_charge": 0, "G₀W₀'s_level_with_the_atoms_held_eV": 2.24, "r²SCAN's_relaxation_energy_eV": 0.39, "change_in_a_larger_supercell_eV": -0.04}]}}}}, "HSE06": {"method": {"name": "HSE06 supercell at one k-point, with the atoms relaxed from where r²SCAN left them after a search in PBEsol, and corrected for its size, with r²SCAN's changes of energy in a larger supercell of 184 atoms", "program": "Our DFT code, after the semilocal runs in VASP 6.6.1, with our own scripts for the search, the relaxations and the size correction", "known_error": "As it's run here, against 33 measured levels of 4d and 5d metals on a site (21 in Si or Ge), this method was 0.12 eV off on average, or 10% of the gap (32% at worst), and mostly too high, where guessing mid-gap is 26% off. Any that it didn't find in the gap (6) count as at its edge. That passed our mark. The tests of the method as it's run here weren't blind: the calculation, and our rules for which values count, were refined after results on those cases had been seen, though nothing was fitted to them."}, "values": {"host_band_gap_eV": 3.14, "stable_charges": [3, 2, 1, 0, -1], "further_charges_may_be_stable": true, "transition_levels": [{"charges": "+3/+2", "above_valence_band_eV": 0.6, "below_conduction_band_eV": 2.54}, {"charges": "+2/+1", "above_valence_band_eV": 0.76, "below_conduction_band_eV": 2.38}, {"charges": "+1/0", "above_valence_band_eV": 1.77, "below_conduction_band_eV": 1.37}, {"charges": "0/-1", "above_valence_band_eV": 2.39, "below_conduction_band_eV": 0.75}], "capture_of_a_carrier": {"charge_before": 0, "captures": "hole", "zero_phonon_line_eV": 1.77, "relaxation_energy_eV": 0.4, "mean_phonon_energy_meV": 69, "huang_rhys_factor": 5.8, "classical_barrier_to_nonradiative_capture_eV": 1.16, "emission_peak_if_radiative_eV": 1.37, "emission_width_at_300_K_eV": 0.42}}}, "DD-RSH-CAM": {"method": {"name": "DD-RSH-CAM supercell at one k-point, with the atoms relaxed from where r²SCAN left them after a search in PBEsol, and corrected for its size, with r²SCAN's changes of energy in a larger supercell of 184 atoms", "program": "Our DFT code, after the semilocal runs in VASP 6.6.1, with our own scripts for the search, the relaxations and the size correction", "known_error": "As it's run here, against 31 measured levels of 4d and 5d metals on a site (21 in Si or Ge), this method was 0.17 eV off on average, or 13% of the gap (32% at worst), and mostly too high, where guessing mid-gap is 25% off. Any that it didn't find in the gap (6) count as at its edge. That passed our mark. It gave no value for 2 more. The tests of the method as it's run here weren't blind: the calculation, and our rules for which values count, were refined after results on those cases had been seen, though nothing was fitted to them."}, "values": {"host_band_gap_eV": 3.34, "stable_charges": [3, 2, 1, 0, -1], "further_charges_may_be_stable": true, "transition_levels": [{"charges": "+3/+2", "above_valence_band_eV": 0.75, "below_conduction_band_eV": 2.59}, {"charges": "+2/+1", "above_valence_band_eV": 0.88, "below_conduction_band_eV": 2.46}, {"charges": "+1/0", "above_valence_band_eV": 1.93, "below_conduction_band_eV": 1.41}, {"charges": "0/-1", "above_valence_band_eV": 2.54, "below_conduction_band_eV": 0.8}], "capture_of_a_carrier": {"charge_before": 0, "captures": "hole", "zero_phonon_line_eV": 1.93, "relaxation_energy_eV": 0.42, "mean_phonon_energy_meV": 68, "huang_rhys_factor": 6.1, "classical_barrier_to_nonradiative_capture_eV": 1.38, "emission_peak_if_radiative_eV": 1.51, "emission_width_at_300_K_eV": 0.42}}}}, "agreement": "The functionals r²SCAN, HSE06 and DD-RSH-CAM agree that this defect can turn positive (a donor level) or negative (an acceptor level), and that it is stable at a charge of +3, +2, +1, 0 and −1. A level counts here however deep it is, and needn't dope the crystal. Further charges may be stable in each. Of the levels that can be compared, (+2/+1) differs most: r²SCAN, HSE06 and DD-RSH-CAM put it 29%, 24% and 26% of the way up their gaps, and differ by 5% of the gap. These results aren't independent: the hybrids start from r²SCAN's structures and spins, or from each other's, and try no other charge, and r²SCAN takes HSE06's band edges.", "formation_energy_from_the_elements_in_mid_gap": {"about": "The guest comes from its element at 0 K, and any atom that it replaces returns to its own, so no compound limits their chemical potentials. The Fermi level is in the middle of HSE06's gap, and each method has its own lowest charge there. The elements have r²SCAN's structures and magnetic orders in each method, but for weak moments and moves worth under 0.05 eV, and any change that r²SCAN found in a larger supercell is added in each. Unless it's noted otherwise, the r²SCAN and rev-vdW-DF2 values are VASP's, shifted by our DFT code's difference from it on single points in r²SCAN. The HSE06 value comes from the same code and supercells as its levels, with no dispersion forces. The rev-vdW-DF2 value comes from single points in VASP on r²SCAN's structures and spins, at each charge within 0.5 eV of the lowest in r²SCAN. HSE06's and rev-vdW-DF2's formation energies haven't been checked against measurements. HSE06's value rests on elemental Re, and a hybrid is poorly suited to a metal with partly filled d bands.", "r²SCAN": {"program": "VASP, shifted towards our DFT code", "charge": 1, "energy_eV": 7.94}, "HSE06": {"program": "our DFT code", "charge": 1, "energy_eV": 7.75, "by_charge_with_fermi_level_at_valence_band_top_eV": {"+3": 4.82, "+2": 5.42, "+1": 6.18, "0": 7.95, "−1": 10.35}}, "rev-vdW-DF2": {"program": "VASP, shifted towards our DFT code", "charge": 1, "energy_eV": 7.99}, "agreement": {"on_the_sign": "they agree", "spread_eV": 0.24, "spread_as_percent_of_the_mean_size": 3}}, "explaining_quantities": {"about": "These are for the first supercell, and the charges that came out stable, except those whose energy is only an estimate. Each functional relaxes from the last one's structure, and stops once it's predicted to gain under 8 meV more (16 in r²SCAN, after its first step), so distances may be a few hundredths of an Å off its own minimum, or still the last one's. One k-point can split bonds that should be equal, by as much as 6% for a soft centre in a narrow gap, and so a splitting of that size doesn't show a real distortion. A guest's move off its site may be false too. Orbitals are Kohn–Sham ones at the supercell's one k-point, which misses the band edges, and count from that functional's own valence-band top with no correction for the cell's charge, so they aren't transition levels. The nearest atoms needn't all be bonded.", "host_band_edges_on_r²SCAN's_structure_with_the_mean_potentials_aligned": {"r²SCAN": {"valence_band_top_eV": 0.0, "conduction_band_bottom_eV": 2.61}, "HSE06": {"valence_band_top_eV": -0.48, "conduction_band_bottom_eV": 2.66}}, "host_static_permittivity_in_r²SCAN_principal_values": [9.8, 9.8, 10.4], "r²SCAN": {"moments_and_shares": "within VASP's atomic spheres", "nearest_atoms_of_the_replaced_atom_Å": {"Si": [1.89, 1.89, 1.89, 1.89]}, "by_charge": {"+3": {"nearest_atoms_Å": {"C": [2.25, 2.48, 2.49], "Si": [2.29, 2.29, 2.32, 2.68]}, "guest_off_its_site_Å": 0.96, "largest_move_of_a_host_atom_Å": 1.02, "the_cell's_moment_μB": 0, "highest_filled_orbital": {"eV": -0.29, "percent_on_the_guest": 8}, "lowest_empty_orbital": {"eV": 1.46, "percent_on_the_guest": 73}}, "+2": {"nearest_atoms_Å": {"Si": [2.24, 2.24, 2.24, 2.65], "C": [2.34, 2.37, 2.37]}, "guest_off_its_site_Å": 0.93, "largest_move_of_a_host_atom_Å": 0.51, "the_cell's_moment_μB": 1, "moment_on_the_guest_μB": 0.6, "highest_filled_orbital": {"eV": 0.46, "percent_on_the_guest": 62}, "lowest_empty_orbital": {"eV": 1.12, "percent_on_the_guest": 69}}, "+1": {"nearest_atoms_Å": {"Si": [2.21, 2.22, 2.22, 2.6], "C": [2.37, 2.38, 2.4]}, "guest_off_its_site_Å": 0.93, "largest_move_of_a_host_atom_Å": 0.43, "the_cell's_moment_μB": 2, "moment_on_the_guest_μB": 1.21, "highest_filled_orbital": {"eV": 0.73, "percent_on_the_guest": 65}, "lowest_empty_orbital": {"eV": 1.87, "percent_on_the_guest": 68}}, "0": {"nearest_atoms_Å": {"Si": [2.18, 2.18, 2.2, 2.56], "C": [2.33, 2.36, 2.44]}, "guest_off_its_site_Å": 0.98, "largest_move_of_a_host_atom_Å": 0.44, "the_cell's_moment_μB": 1, "moment_on_the_guest_μB": 0.64, "highest_filled_orbital": {"eV": 1.38, "percent_on_the_guest": 67}, "lowest_empty_orbital": {"eV": 2.27, "percent_on_the_guest": 70}}, "-1": {"nearest_atoms_Å": {"Si": [2.17, 2.17, 2.17, 2.54], "C": [2.34, 2.35, 2.35]}, "guest_off_its_site_Å": 1.04, "largest_move_of_a_host_atom_Å": 0.39, "the_cell's_moment_μB": 0, "highest_filled_orbital": {"eV": 1.68, "percent_on_the_guest": 67}, "lowest_empty_orbital": {"eV": 2.97, "percent_on_the_guest": 1}}}}, "HSE06": {"moments_and_shares": "Hirshfeld's and Voronoi's, in our DFT code", "nearest_atoms_of_the_replaced_atom_Å": {"Si": [1.89, 1.89, 1.89, 1.89]}, "by_charge": {"+3": {"nearest_atoms_Å": {"C": [2.22, 2.45, 2.45], "Si": [2.29, 2.29, 2.32, 2.7]}, "guest_off_its_site_Å": 0.98, "largest_move_of_a_host_atom_Å": 1.01, "the_cell's_moment_μB": 0, "highest_filled_orbital": {"eV": -0.29, "percent_on_the_guest": 5}, "lowest_empty_orbital": {"eV": 2.31, "percent_on_the_guest": 51}}, "+2": {"nearest_atoms_Å": {"Si": [2.23, 2.24, 2.25, 2.68], "C": [2.31, 2.32, 2.33]}, "guest_off_its_site_Å": 0.97, "largest_move_of_a_host_atom_Å": 0.5, "the_cell's_moment_μB": 1, "moment_on_the_guest_μB": 0.56, "highest_filled_orbital": {"eV": 0.45, "percent_on_the_guest": 39}, "lowest_empty_orbital": {"eV": 1.84, "percent_on_the_guest": 46}}, "+1": {"nearest_atoms_Å": {"Si": [2.21, 2.21, 2.21, 2.63], "C": [2.33, 2.34, 2.35]}, "guest_off_its_site_Å": 0.98, "largest_move_of_a_host_atom_Å": 0.41, "the_cell's_moment_μB": 2, "moment_on_the_guest_μB": 1.11, "highest_filled_orbital": {"eV": 0.73, "percent_on_the_guest": 41}, "lowest_empty_orbital": {"eV": 2.46, "percent_on_the_guest": 38}}, "0": {"nearest_atoms_Å": {"Si": [2.18, 2.18, 2.2, 2.58], "C": [2.3, 2.33, 2.41]}, "guest_off_its_site_Å": 1.01, "largest_move_of_a_host_atom_Å": 0.43, "the_cell's_moment_μB": 1, "moment_on_the_guest_μB": 0.58, "highest_filled_orbital": {"eV": 1.36, "percent_on_the_guest": 38}, "lowest_empty_orbital": {"eV": 2.94, "percent_on_the_guest": 37}}, "-1": {"nearest_atoms_Å": {"Si": [2.16, 2.16, 2.16, 2.54], "C": [2.33, 2.34, 2.34]}, "guest_off_its_site_Å": 1.04, "largest_move_of_a_host_atom_Å": 0.4, "the_cell's_moment_μB": 0, "highest_filled_orbital": {"eV": 1.68, "percent_on_the_guest": 39}, "lowest_empty_orbital": {"eV": 3.5, "percent_on_the_guest": 0}}}}, "DD-RSH-CAM": {"moments_and_shares": "Hirshfeld's and Voronoi's, in our DFT code", "nearest_atoms_of_the_replaced_atom_Å": {"Si": [1.89, 1.89, 1.89, 1.89]}, "by_charge": {"+3": {"nearest_atoms_Å": {"C": [2.22, 2.45, 2.45], "Si": [2.29, 2.29, 2.31, 2.7]}, "guest_off_its_site_Å": 0.98, "largest_move_of_a_host_atom_Å": 1.01, "the_cell's_moment_μB": 0, "highest_filled_orbital": {"eV": -0.31, "percent_on_the_guest": 4}, "lowest_empty_orbital": {"eV": 2.61, "percent_on_the_guest": 47}}, "+2": {"nearest_atoms_Å": {"Si": [2.22, 2.23, 2.25, 2.68], "C": [2.32, 2.33, 2.34]}, "guest_off_its_site_Å": 0.96, "largest_move_of_a_host_atom_Å": 0.5, "the_cell's_moment_μB": 1, "moment_on_the_guest_μB": 0.58, "highest_filled_orbital": {"eV": 0.41, "percent_on_the_guest": 38}, "lowest_empty_orbital": {"eV": 2.12, "percent_on_the_guest": 45}}, "+1": {"nearest_atoms_Å": {"Si": [2.21, 2.22, 2.22, 2.62], "C": [2.34, 2.35, 2.37]}, "guest_off_its_site_Å": 0.96, "largest_move_of_a_host_atom_Å": 0.43, "the_cell's_moment_μB": 2, "moment_on_the_guest_μB": 1.16, "highest_filled_orbital": {"eV": 0.69, "percent_on_the_guest": 41}, "lowest_empty_orbital": {"eV": 2.81, "percent_on_the_guest": 36}}, "0": {"nearest_atoms_Å": {"Si": [2.18, 2.18, 2.2, 2.58], "C": [2.3, 2.33, 2.42]}, "guest_off_its_site_Å": 1.0, "largest_move_of_a_host_atom_Å": 0.43, "the_cell's_moment_μB": 1, "moment_on_the_guest_μB": 0.6, "highest_filled_orbital": {"eV": 1.36, "percent_on_the_guest": 37}, "lowest_empty_orbital": {"eV": 3.23, "percent_on_the_guest": 35}}, "-1": {"nearest_atoms_Å": {"Si": [2.16, 2.16, 2.16, 2.53], "C": [2.33, 2.34, 2.34]}, "guest_off_its_site_Å": 1.04, "largest_move_of_a_host_atom_Å": 0.39, "the_cell's_moment_μB": 0, "highest_filled_orbital": {"eV": 1.66, "percent_on_the_guest": 39}, "lowest_empty_orbital": {"eV": 3.71, "percent_on_the_guest": 0}}}}}, "structure": {"host": {"relaxed_in": "r²SCAN", "relaxed_by": "our DFT code", "cell": {"a": 3.078, "c": 10.077}, "sites": [["Si", "2a", 0, 0, 0], ["Si", "2b", "1/3", "2/3", 0.2501], ["C", "2a", 0, 0, 0.1874], ["C", "2b", "1/3", "2/3", 0.4381]], "starting_structure": "a calculated one from the Alexandria database"}, "defect_in_r²SCAN": {"supercell_vectors_Å": [[0.0, 0.0, 10.077], [9.233, 5.331, 0.0], [0.0, 10.662, 0.0]], "the_16_nearest_atoms_from_the_guest_by_charge_Å": {"+3": [["C", -1.02, 0.59, -1.91], ["Si", -1.03, -1.42, 1.48], ["Si", 0.72, 1.6, 1.48], ["Si", 0.6, -0.34, -2.22], ["C", -0.92, 2.22, 0.63], ["C", -2.38, -0.32, 0.64], ["Si", 2.04, -1.18, 1.28], ["C", 0.55, -2.13, -1.81], ["C", 2.13, 0.59, -1.82], ["Si", -2.55, -0.35, -1.26], ["Si", -0.97, 2.38, -1.26], ["Si", -2.5, 1.44, 1.33], ["C", 2.19, 2.4, 0.71], ["C", -0.98, -3.1, 0.71], ["Si", -1.0, -3.02, -1.18], ["Si", 2.11, 2.37, -1.18]], "+2": [["Si", 1.01, -1.55, 1.26], ["Si", -0.93, -0.41, -2.0], ["Si", -0.91, 1.66, 1.2], ["C", 0.78, 0.51, -2.15], ["C", 0.77, 2.21, 0.35], ["C", 2.31, -0.38, 0.38], ["Si", -2.18, -1.19, 0.94], ["Si", 2.35, -0.4, -1.55], ["Si", 0.77, 2.32, -1.56], ["Si", 2.36, 1.4, 1.05], ["C", -0.78, -2.22, -2.21], ["C", 0.81, -3.14, 0.37], ["C", -2.42, 0.56, -2.25], ["C", -2.38, 2.36, 0.37], ["C", 0.82, -1.32, 3.04], ["C", -0.78, 1.45, 3.0]], "+1": [["Si", 1.88, -0.04, 1.17], ["Si", -1.89, -0.05, 1.16], ["Si", -0.01, 1.06, -1.95], ["C", -0.01, -0.9, -2.2], ["C", 1.53, -1.8, 0.33], ["C", -1.55, -1.8, 0.33], ["Si", -0.01, 2.45, 0.86], ["Si", 1.56, -1.8, -1.59], ["Si", -1.58, -1.8, -1.59], ["Si", -0.01, -2.72, 0.99], ["C", 3.2, 0.9, 0.33], ["C", 1.61, 1.83, -2.29], ["C", -1.62, 1.83, -2.29], ["C", -3.22, 0.89, 0.33], ["C", 1.6, -0.03, 2.97], ["C", -1.62, -0.04, 2.97]], "0": [["Si", 0.9, -1.52, 1.28], ["Si", -1.03, -0.44, -1.87], ["Si", -0.94, 1.6, 1.18], ["C", 0.72, 0.51, -2.15], ["C", 2.29, -0.38, 0.41], ["C", 0.74, 2.29, 0.39], ["Si", -2.12, -1.13, 0.89], ["Si", 2.28, -0.4, -1.52], ["Si", 0.7, 2.31, -1.52], ["Si", 2.29, 1.41, 1.06], ["C", -0.85, -2.23, -2.23], ["C", 0.77, -3.15, 0.41], ["C", -2.49, 0.55, -2.27], ["C", -2.42, 2.38, 0.4], ["C", 0.79, -1.34, 3.08], ["Si", 0.71, -3.04, -1.49]], "-1": [["Si", 0.82, -1.64, 1.16], ["Si", -1.01, 1.53, 1.15], ["Si", -1.02, -0.58, -1.83], ["C", 2.26, -0.49, 0.35], ["C", 0.7, 2.21, 0.35], ["C", 0.7, 0.41, -2.21], ["Si", -2.08, -1.2, 0.82], ["Si", 2.23, -0.52, -1.56], ["Si", 0.66, 2.19, -1.56], ["Si", 2.24, 1.3, 1.02], ["C", 0.75, -3.3, 0.37], ["C", -2.49, 2.3, 0.36], ["C", 0.76, -1.45, 2.99], ["C", -0.88, 1.38, 2.99], ["C", -0.89, -2.36, -2.3], ["C", -2.49, 0.42, -2.3]]}}}, "notes": {"on all the methods": ["Charges from +3 to −1 were calculated, in a supercell of 96 atoms whose images lie 10.1 Å apart. There, at one mean-value k-point, away from Γ, VASP relaxed 140 defect structures with PBEsol, and then, with r²SCAN, the best at each charge that the defect held. A relaxation stops, often at its first step in the second functional, once it is predicted to gain under 4 meV more in the first or 8 meV in the second (16 after its first step), and that gain is counted. One that runs out of steps may have up to 50 meV left. The size correction (after Kumagai and Oba) uses a static permittivity of 9.8 to 10.4 by axis. Of the structures in PBEsol, 60 began from random distortions on the reported site, at charges of +3, +2, +1, 0 and −1. Where PBEsol left other forms near the best there, the lowest few were relaxed in r²SCAN too. Last, two in PBEsol began from the best structure of a nearby charge. That stage, with its finds carried to nearby charges, lowered the first supercell's own state by 0.24 eV at +3. Each of two sites of C had its own search through the charges. The numbers here are for the site C1, on which the defect costs least in r²SCAN, to within 0.05 eV, at a charge of 0.", "The levels on the other site are only for information, and are from r²SCAN's energies in the first supercell, counted from HSE06's valence-band top. On C2 it costs 0.06 eV less in mid-gap, and has (+3/+2) at 0.56 eV; (+2/+1) at 0.71 eV; (+1/0) at 2.07 eV; (0/−1) at 2.63 eV.", "No charge more positive than +3 was calculated, though it may reach one, so a level may be missing, and the formation energy too high.", "Only the nearest neighbours are listed, so longer bonds may be left out.", "An element's sites are numbered in the order in which the structure lists them.", "Every value leaves out spin–orbit coupling, which in r²SCAN hardly changes the host's gap. It is strong in the 5d shell of Re, so any level or spin that involves that shell is less sure.", "The host was relaxed with its symmetry kept. On a coarser k-mesh that both codes took, VASP's gap with the supercell's PAW files differs from our DFT code's in HSE06 by +0.004 eV (+0.1%), and in DD-RSH-CAM by +0.027 eV (+0.8%).", "DD-RSH-CAM's share of exact exchange comes from the electronic permittivity in r²SCAN, and wasn't made self-consistent. Fitted to the screening in the random-phase approximation on r²SCAN's bands, its inverse range is 1.45 Å⁻¹.", "The search can still miss a lower structure. In 91 settled defects of a random sample, twelve further random starting structures at each charge that they held lowered the least energy at some Fermi level by over 0.1 eV in 11, in r²SCAN's first supercell. The median of those falls was 0.4 eV (17% of the gap), and the largest 1.9 eV. Counting unstable charges too, 27 of 424 states fell by over 0.1 eV. This record's values include no such further random structures.", "At a charge of +3, the stage with random starts replaced the search's earlier state, for a gain of under 0.5 eV. That earlier state didn't go on to any larger supercell or hybrid, where it could be the lower. ", "To scale any error here, 0.1 eV is 3.2% of this crystal's gap in HSE06. The tests and other runs of ours that the methods' notes cite mostly used earlier builds of the programs."], "on r²SCAN": ["Aligned by the mean electrostatic potential, HSE06's valence-band top lies 0.48 eV below r²SCAN's, and its conduction-band bottom 0.05 eV above r²SCAN's, whose gap is 2.61 eV with the supercell's settings. Unless it is said below, a deep level stays put while those edges move, so its depth changes by that edge's shift.", "With r²SCAN, VASP also relaxed the states that are stable or nearly so in a larger supercell, of 184 atoms whose images lie 13.0 Å apart, and corrected them likewise. That changed their energies by −0.13 eV at +3, −0.05 eV at +2, −0.05 eV at +1, −0.04 eV at 0 and −0.07 eV at −1. The results include those changes, while the structures and the relaxation that follows a capture are the first cell's. Any other charge takes the change of the nearest one that was repeated. Counting from the valence-band top, the first cell alone gave (+3/+2) at 0.59 eV; (+2/+1) at 0.90 eV; (+1/0) at 1.91 eV; (0/−1) at 2.57 eV.", "At a charge of +3, it has 3 C at 2.25 to 2.49 Å and 4 Si at 2.29 to 2.68 Å, where C had 4 Si at 1.89 Å, and lies 1.0 Å off the site, and one Si atom has moved 1.0 Å away from the defect's site. At a charge of +2, with one unpaired electron and 72% of the atoms' spin on one Re, it has 4 Si at 2.24 to 2.65 Å and 3 C at 2.34 to 2.37 Å, where C had 4 Si at 1.89 Å, and lies 0.9 Å off the site. At a charge of +1, with two unpaired electrons and 75% of the atoms' spin on one Re, it has 4 Si at 2.21 to 2.60 Å and 3 C at 2.38 Å, where C had 4 Si at 1.89 Å, and lies 0.9 Å off the site. At a charge of 0, with one unpaired electron and 76% of the atoms' spin on one Re, it has 4 Si at 2.18 to 2.56 Å and 3 C at 2.33 to 2.44 Å, where C had 4 Si at 1.89 Å, and lies 1.0 Å off the site. At a charge of −1, it has 4 Si at 2.17 to 2.54 Å and 3 C at 2.35 Å, where C had 4 Si at 1.89 Å, and lies 1.0 Å off the site.", "At a charge of 0 the defect can capture a hole from the valence-band top, which frees 1.93 eV. The atoms then move, by 1.7 amu^½ Å in mass-weighted distance, and give 0.38 eV to phonons, so the emission peaks at 1.55 eV. Of that relaxation, 0.10 eV is the correction for the cell's size, mostly for the ions' polarisation beyond it. The motion and its forces are only those within the cell. By the forces that set off that motion, the phonons' mean energy is 70 meV, and so the Huang–Rhys factor is 5.4. That makes the band 0.38 eV wide at half its height in the cold, and 0.41 eV at 300 K. The two states' parabolas cross 1.6 eV up, which is the classical barrier to capture without light. Any error in HSE06's gap passes into these energies. Stiff modes rule the phonons' mean energy, so the Huang–Rhys factor is a lower bound. This isn't the light of a transition within Re's own d or f shells, which wasn't calculated. In our tests of an earlier version of this method in GaN, emission peaks were 0.15 to 0.9 eV too low, or 4 to 26% of its gap.", "Where Re has a partly filled d or f shell, its levels are less sure, since r²SCAN misplaces such a shell.", "The supercell's shape and volume were held, and the strain around this Re reaches its images, so the formation energies may be too high or too low.", "The size correction reaches 1.8 eV in the first supercell, so the energy at a charge of +3 is less sure. The charge +2 is stable by only 0.11 eV, which is within this method's error, so it may not be stable at all. HSE06 often makes so wide a gap too narrow, by a few tenths of an eV or, in the widest, by over 2 eV, so levels may lie further from one edge or both than is given, and one just inside the true gap may be missed. The edges' error also passes into the formation energies of charged states, and of those with a shallow or localised carrier.", "The chemical potentials rest on energies at 0 K in r²SCAN, by our DFT code, of the elements, the host and any competing phases, each relaxed within its symmetry and searched for lower magnetic states in small cells. Those phases were picked from lists of known and predicted crystals by earlier calculations and learned potentials' estimates, so one may have been missed. Unmeasured cells that seem to be only the host with a little of the guest weren't counted."], "on HSE06": ["Our DFT code then relaxed the perfect cell and five of the defect's structures in HSE06, on the same lattice. The perfect cell's atoms hardly moved. The valence-band top and the gap of 3.14 eV are HSE06's by our DFT code for the crystal's own cell, whose atoms were relaxed likewise, but on a k-mesh and with its symmetry kept. That hardly changed the gap.", "At each structure's end our DFT code searched for a lower electronic state, with the net spin free. The atoms were held in that search, so it can miss a state that is lower only once they have moved. For the states that count it found none more than 0.03 eV lower.", "With r²SCAN, VASP also relaxed the states that are stable or nearly so in a larger supercell, of 184 atoms whose images lie 13.0 Å apart, and corrected them likewise. That changed their energies by −0.13 eV at +3, −0.05 eV at +2, −0.05 eV at +1, −0.04 eV at 0 and −0.07 eV at −1. HSE06 wasn't run in that cell, and its energies at those charges are given the same changes. Any other charge takes the change of the nearest one that was repeated.", "As the Fermi level rises through the gap, the defect's charge goes from +3 to +2, then +1, then 0, then −1. (+3/+2) lies 0.60 eV above the valence-band top and 2.54 eV below the conduction-band bottom. (+2/+1) lies 0.76 eV above the valence-band top and 2.38 eV below the conduction-band bottom. (+1/0) lies 1.77 eV above the valence-band top and 1.37 eV below the conduction-band bottom. (0/−1) lies 2.39 eV above the valence-band top and 0.75 eV below the conduction-band bottom.", "Counting from the valence-band top, the study from r²SCAN's energies, in the same gap, has (+3/+2) at 0.67 eV; (+2/+1) at 0.90 eV; (+1/0) at 1.93 eV; (0/−1) at 2.54 eV.", "At a charge of +3, it has 3 C at 2.22 to 2.45 Å and 4 Si at 2.29 to 2.70 Å, where C had 4 Si at 1.89 Å, and lies 1.0 Å off the site, and one Si atom has moved 1.0 Å away from the defect's site. At a charge of +2, with one unpaired electron and 55% of the atoms' spin on one Re, it has 4 Si at 2.23 to 2.68 Å and 3 C at 2.32 Å, where C had 4 Si at 1.89 Å, and lies 1.0 Å off the site. At a charge of +1, with two unpaired electrons and 56% of the atoms' spin on one Re, it has 4 Si at 2.21 to 2.63 Å and 3 C at 2.34 Å, where C had 4 Si at 1.89 Å, and lies 1.0 Å off the site. At a charge of 0, with one unpaired electron and 58% of the atoms' spin on one Re, it has 4 Si at 2.18 to 2.58 Å and 3 C at 2.30 to 2.41 Å, where C had 4 Si at 1.89 Å, and lies 1.0 Å off the site. At a charge of −1, it has 4 Si at 2.16 to 2.54 Å and 3 C at 2.34 Å, where C had 4 Si at 1.89 Å, and lies 1.0 Å off the site.", "The defect's own relaxation in HSE06 gained 0.01 eV at +3, 0.01 eV at +2, 0.02 eV at +1, 0.01 eV at 0 and 0.01 eV at −1.", "At a charge of 0 the defect can capture a hole from the valence-band top, which frees 1.77 eV. The atoms then move, by 1.8 amu^½ Å in mass-weighted distance, and give 0.40 eV to phonons, so the emission peaks at 1.37 eV. Of that relaxation, 0.10 eV is the correction for the cell's size, mostly for the ions' polarisation beyond it. The motion and its forces are only those within the cell. By the forces that set off that motion, the phonons' mean energy is 69 meV, and so the Huang–Rhys factor is 5.8. That makes the band 0.39 eV wide at half its height in the cold, and 0.42 eV at 300 K. The two states' parabolas cross 1.2 eV up, which is the classical barrier to capture without light. Any error in HSE06's gap passes into these energies. Stiff modes rule the phonons' mean energy, so the Huang–Rhys factor is a lower bound. This isn't the light of a transition within Re's own d or f shells, which wasn't calculated. This hybrid's light, as it's calculated here, wasn't checked against measurement.", "Where Re has a partly filled d or f shell, its levels are less sure, since its starting structures and spins come from semilocal functionals, and a hybrid too can misplace such a shell.", "The charge +2 is stable by only 0.08 eV, which is within this method's error, so it may not be stable at all. HSE06 often makes so wide a gap too narrow, by a few tenths of an eV or, in the widest, by over 2 eV, so levels may lie further from one edge or both than is given, and one just inside the true gap may be missed."], "on DD-RSH-CAM": ["Our DFT code then relaxed the perfect cell and five of the defect's structures in DD-RSH-CAM, on the same lattice. The perfect cell's atoms hardly moved. The valence-band top and the gap of 3.34 eV are DD-RSH-CAM's by our DFT code for the crystal's own cell, whose atoms were relaxed likewise, but on a k-mesh and with its symmetry kept. That hardly changed the gap. DD-RSH-CAM's share of exact exchange falls from 100% at short range to 15% at long range, which is the inverse of the crystal's electronic permittivity, and is half way between at 0.3 Å.", "At each structure's end our DFT code searched for a lower electronic state, with the net spin free. The atoms were held in that search, so it can miss a state that is lower only once they have moved. For the states that count it found none more than 0.03 eV lower.", "With r²SCAN, VASP also relaxed the states that are stable or nearly so in a larger supercell, of 184 atoms whose images lie 13.0 Å apart, and corrected them likewise. That changed their energies by −0.13 eV at +3, −0.05 eV at +2, −0.05 eV at +1, −0.04 eV at 0 and −0.07 eV at −1. DD-RSH-CAM wasn't run in that cell, and its energies at those charges are given the same changes. Any other charge takes the change of the nearest one that was repeated.", "As the Fermi level rises through the gap, the defect's charge goes from +3 to +2, then +1, then 0, then −1. (+3/+2) lies 0.75 eV above the valence-band top and 2.59 eV below the conduction-band bottom. (+2/+1) lies 0.88 eV above the valence-band top and 2.46 eV below the conduction-band bottom. (+1/0) lies 1.93 eV above the valence-band top and 1.41 eV below the conduction-band bottom. (0/−1) lies 2.54 eV above the valence-band top and 0.80 eV below the conduction-band bottom.", "Counting from the valence-band top, the study from r²SCAN's energies, in HSE06's gap of 3.1 eV, has (+3/+2) at 0.67 eV; (+2/+1) at 0.90 eV; (+1/0) at 1.93 eV; (0/−1) at 2.54 eV. That puts (+3/+2) 2.47 eV, (+2/+1) 2.24 eV, (+1/0) 1.21 eV and (0/−1) 0.60 eV below HSE06's conduction-band bottom.", "At a charge of +3, it has 3 C at 2.22 to 2.45 Å and 4 Si at 2.29 to 2.70 Å, where C had 4 Si at 1.89 Å, and lies 1.0 Å off the site, and one Si atom has moved 1.0 Å away from the defect's site. At a charge of +2, with one unpaired electron and 56% of the atoms' spin on one Re, it has 4 Si at 2.22 to 2.68 Å and 3 C at 2.33 Å, where C had 4 Si at 1.89 Å, and lies 1.0 Å off the site. At a charge of +1, with two unpaired electrons and 58% of the atoms' spin on one Re, it has 4 Si at 2.21 to 2.62 Å and 3 C at 2.34 to 2.37 Å, where C had 4 Si at 1.89 Å, and lies 1.0 Å off the site. At a charge of 0, with one unpaired electron and 61% of the atoms' spin on one Re, it has 4 Si at 2.18 to 2.58 Å and 3 C at 2.30 to 2.42 Å, where C had 4 Si at 1.89 Å, and lies 1.0 Å off the site. At a charge of −1, it has 4 Si at 2.16 to 2.53 Å and 3 C at 2.34 Å, where C had 4 Si at 1.89 Å, and lies 1.0 Å off the site.", "The defect's own relaxation in DD-RSH-CAM gained 0.01 eV at +3, 0.01 eV at +2, 0.01 eV at +1, 0.01 eV at 0 and 0.01 eV at −1.", "At a charge of 0 the defect can capture a hole from the valence-band top, which frees 1.93 eV. The atoms then move, by 1.9 amu^½ Å in mass-weighted distance, and give 0.42 eV to phonons, so the emission peaks at 1.51 eV. Of that relaxation, 0.10 eV is the correction for the cell's size, mostly for the ions' polarisation beyond it. The motion and its forces are only those within the cell. By the forces that set off that motion, the phonons' mean energy is 68 meV, and so the Huang–Rhys factor is 6.1. That makes the band 0.39 eV wide at half its height in the cold, and 0.42 eV at 300 K. The two states' parabolas cross 1.4 eV up, which is the classical barrier to capture without light. Any error in DD-RSH-CAM's gap passes into these energies. Stiff modes rule the phonons' mean energy, so the Huang–Rhys factor is a lower bound. This isn't the light of a transition within Re's own d or f shells, which wasn't calculated. This hybrid's light, as it's calculated here, wasn't checked against measurement.", "Where Re has a partly filled d or f shell, its levels are less sure, since its starting structures and spins come from semilocal functionals, and a hybrid too can misplace such a shell.", "The charge +2 is stable by only 0.07 eV, which is within this method's error, so it may not be stable at all."]}, "run_times": ["HSE06 single point, with a search for lower states, in our DFT code (96 atoms): 147 s on 8 vCPUs (AMD EPYC).", "HSE06 relaxation, with a search for lower states, in our DFT code, 2 runs (96 atoms): 65 to 1,574 s each on 8 vCPUs (AMD EPYC, Intel Xeon).", "HSE06 band edges of the host in our DFT code, 2 runs (8 atoms): 6 to 9 s each on 16 vCPUs (AMD EPYC).", "HSE06 relaxation of the host's own cell in our DFT code (8 atoms): 11 s on 8 vCPUs (AMD EPYC).", "HSE06 relaxation, with a search for lower states, in our DFT code, 5 runs (96 atoms): 13 to 26 s each on one H200.", "DD-RSH-CAM single point, with a search for lower states, in our DFT code (96 atoms): 237 s on 8 vCPUs (AMD EPYC).", "DD-RSH-CAM relaxation, with a search for lower states, in our DFT code, 2 runs (96 atoms): 75 to 908 s each on 8 vCPUs (AMD EPYC, Intel Xeon).", "DD-RSH-CAM band edges of the host in our DFT code, 2 runs (8 atoms): 7 to 9 s each on 16 vCPUs (AMD EPYC).", "DD-RSH-CAM relaxation of the host's own cell in our DFT code (8 atoms): 19 s on 8 vCPUs (AMD EPYC).", "DD-RSH-CAM relaxation, with a search for lower states, in our DFT code, 5 runs (96 atoms): 20 to 38 s each on one H200.", "HSE06 single point, with a search for lower states, in our DFT code (96 atoms): 12 s on one H200.", "DD-RSH-CAM single point, with a search for lower states, in our DFT code (96 atoms): 19 s on one H200.", "HSE06 single point of a reference in our DFT code, 2 runs (2 to 4 atoms): 16 to 100 s each on 8 vCPUs (AMD EPYC, Intel Xeon).", "r²SCAN single point, with a search for lower states, in our DFT code, 6 runs (96 atoms): 50 to 101 s each on 8 vCPUs (AMD EPYC, Intel Xeon).", "r²SCAN single point of a reference in our DFT code, 2 runs (2 to 4 atoms): 4 to 13 s each on 8 vCPUs (AMD EPYC, Intel Xeon).", "G₀W₀ of the host in our DFT code (8 atoms): 13 s on 16 vCPUs (Intel Xeon).", "G₀W₀ of a doped supercell in our DFT code, 2 runs (96 atoms): 52 to 53 s each on 16 vCPUs (AMD EPYC)."]}